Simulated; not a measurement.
{"formula": "Ba2ZrO4", "space_group": "I4/mmm", "property": "pair of antisites", "of": {"defect": "Ba and Zr on each other's sites", "charge": 0}, "method": {"name": "r²SCAN supercell, relaxed in a fixed cell", "program": "dft", "known_error": "It wasn't checked against measurement; in seven tests a larger cell changed it by up to 0.34 eV, and may change it by more where the two atoms aren't neighbours or leave their sites."}, "notes": ["Two nearby atoms of unlike elements, from among Ba and Zr, were exchanged in a supercell of 63 atoms that repeats every 11.2 Å, and all atoms were relaxed in the fixed cell.", "Only the neutral defect was calculated, though in a crystal with a gap a charged one may cost less.", "The remaining notes are on the crystal's structure and ground state.", "The gap in r²SCAN is typically 20 to 30% too narrow, by our tests."], "values": {"energy_to_exchange_two_nearby_atoms_eV": 5.22}, "structure": {"cell": {"a": 4.196, "c": 13.475}, "sites": [["Ba", "4e", 0, 0, 0.3526], ["Zr", "2a", 0, 0, 0], ["O", "4c", 0, 0.5, 0], ["O", "4e", 0, 0, 0.1572]], "relaxed_in": "r²SCAN", "starting_structure": "a calculated one from the Materials Project"}, "ground_state": {"method": "r²SCAN", "program": "dft", "energy_above_hull_meV_per_atom": 0, "magnetic_order": "none"}, "notes_on_the_results": {"notes": ["The pair is Ba–Zr (3.57 Å), whose exchange takes 5.22 eV.", "The mean distance to the atoms that were nearest to each site goes from 2.84 to 2.60 Å with Zr on Ba's site and from 2.10 to 2.53 Å with Ba on Zr's site. The distances that shorten by 0.4 Å or more, to under 3.6 Å, are 1 O–Zr from 2.97 to 1.96 Å, 1 O–Zr from 2.63 to 2.02 Å, 2 O–Zr from 2.93 to 2.12 Å, 2 Ba–O from 2.97 to 2.54 Å, 1 Ba–Zr from 4.20 to 3.58 Å, 1 O–O from 3.88 to 2.90 Å and 7 more, which may include new bonds. Besides, 1 Zr and 5 O move by 0.7 to 1.2 Å.", "The crystal's gap in r²SCAN is 3.62 eV, and the swap leaves 2.0 electrons in it, about 0.4 eV above the valence band. Further filled levels lie up to about 0.1 eV above the valence band.", "A learned potential (PET-OMat) gave DFT its first guess. It also pushed the atoms around this pair to look for other minima, and the lowest that it reached in that way led DFT to the form that counts. Also relaxed: the same pair from its first guess, 0.70 eV higher."]}, "run_times": {"this_property": ["The learned potential PET-OMat, relaxations of a supercell with an antisite pair (63 atoms, 1 defect position): 48 s on 16 vCPUs (Intel Xeon).", "r²SCAN relaxation in a fixed cell, 3 runs (63 atoms, 2×2×2 k-mesh): from 85 s (6 steps) to 5.3 min (10 steps) on 16 vCPUs, summing to 11 min.", "r²SCAN single point, 5 runs (63 atoms): from 26 s (16 k-points) to 90 s (2×2×2 k-mesh, spin-polarised) on 16 vCPUs (AMD EPYC), summing to 5.0 min.", "r²SCAN single point, 2 runs (7 atoms): 4 s (144 k-points) and 4 s (72 k-points) on 4 vCPUs (Intel Xeon).", "Together these used 4.5 vCPU-hours.", "Its runs, timed or not, include those on the perfect crystal."]}}